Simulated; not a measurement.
{"formula": "Sb2S3", "space_group": "Pnma", "property": "point defect", "of": {"defect": "Te on Sb's site", "site": ["Sb", "4c", 0.0289, 0.25, 0.1732]}, "method": {"name": "HSE06 supercell at one k-point, with the atoms relaxed from where r²SCAN+rVV10 left them after a search in PBEsol, and corrected for its size, with r²SCAN+rVV10's changes of energy in a larger supercell of 120 atoms", "program": "VASP 6.6.1, with our DFT code for the band gap and the permittivities, and pydefect 0.10.1 for the correction", "known_error": "Twenty donors' levels were 0.13 eV from measured ones on average, but the eight deeper than 0.1 eV were 0.3 off and the worst 1.2; those tests had no larger supercell and no relaxation in the hybrid."}, "notes": ["Only the nearest neighbours are listed, so longer bonds may be left out. An element's sites are numbered in the order in which the structure lists them.", "The remaining notes are on the crystal's structure and ground state.", "The gap in r²SCAN+rVV10 is typically 20 to 30% too narrow, by our tests."], "caution": "The crystal's structure or ground state is in some doubt; see the notes after the results.", "structure": {"cell": {"a": 11.479, "b": 3.842, "c": 11.215}, "sites": [["Sb", "4c", 0.0289, 0.25, 0.1732], ["Sb", "4c", 0.3526, 0.25, 0.965], ["S", "4c", 0.0496, 0.25, 0.6223], ["S", "4c", 0.2045, 0.25, 0.3091], ["S", "4c", 0.376, 0.25, 0.5608]], "relaxed_in": "r²SCAN+rVV10", "starting_structure": "a calculated one from the Materials Project"}, "values": {"host_band_gap_eV": 1.83, "stable_charges": [1, -1], "transition_levels": [{"charges": "+1/-1", "above_valence_band_eV": 1.07, "below_conduction_band_eV": 0.76}]}, "ground_state": {"method": "r²SCAN+rVV10", "program": "our DFT code", "energy_above_hull_meV_per_atom": 0, "magnetic_order": "none"}, "notes_on_the_results": {"notes": ["Charges from +1 to −1 were calculated, in a supercell of 60 atoms whose images lie 11.2 Å apart. There, at one mean-value k-point, away from Γ, VASP relaxed 20 defect structures with PBEsol, and then, with r²SCAN+rVV10, the best at each charge that the defect held. A relaxation stops, often at its first step in the second functional, once it is predicted to gain under 4 meV more in the first or 8 meV in the second, and that gain is counted. One that runs out of steps may have up to 50 meV left. The size correction (after Kumagai and Oba) uses a static permittivity of 11 to 123 by axis. Each of two sites of Sb had its own search through the charges. The numbers here are for the site Sb1, on which the defect costs least in r²SCAN+rVV10, to within 0.05 eV, at a charge of −1.", "VASP then relaxed the perfect cell and four of the defect's structures in HSE06, on the same lattice but without dispersion forces. The perfect cell's atoms moved by up to 0.04 Å, which gained 0.25 eV, and the defect's structures were given the same moves beforehand. The valence-band top is the perfect cell's highest level, moved by r²SCAN's step from its k-point to the true top. The gap of 1.83 eV is HSE06's by our DFT code on r²SCAN's structure, plus the 0.01 eV by which relaxing widened it at the cell's k-point. These values leave out spin–orbit coupling, which narrows the ground state's gap by 0.05 eV.", "With r²SCAN+rVV10, VASP also relaxed the states that are stable or nearly so in a larger supercell, of 120 atoms whose images lie 16.0 Å apart, and corrected them likewise. That changed their energies by +0.03 eV at +1, −0.03 eV at 0 and −0.01 eV at −1. HSE06 wasn't run in that cell, and its energies at those charges are given the same changes.", "As the Fermi level rises through the gap, the defect's charge goes from +1 to −1. (+1/−1) lies 1.07 eV above the valence-band top and 0.76 eV below the conduction-band bottom. It takes more than one electron at once (negative U), and there the charge 0 lies 0.18 eV higher.", "Counting from the valence-band top, the study from r²SCAN+rVV10's energies, in HSE06's gap of 1.82 eV on r²SCAN's structure, has (+1/−1) at 1.03 eV.", "At a charge of +1, it has 3 S at 2.39 to 2.43 Å, where Sb had 3 S at 2.49 to 2.52 Å. At a charge of −1, it has 3 S at 2.39 to 2.91 Å, where Sb had 3 S at 2.49 to 2.52 Å, and lies 0.3 Å off the site, and one S atom has moved 0.8 Å away from the defect's site.", "The defect's own relaxation in HSE06 gained 0.01 eV at +1, 0.02 eV at 0 and 0.04 eV at −1.", "The following capture's numbers are only for information, and aren't settled, since one of its two states isn't counted as stable. At a charge of 0 the defect can capture an electron from the conduction-band bottom, which frees 0.95 eV. The atoms then move, by 4.6 amu^½ Å in mass-weighted distance, and give 0.58 eV to phonons, so the emission peaks at 0.37 eV. Of that relaxation, 0.14 eV is the correction for the cell's size, mostly for the ions' polarisation beyond it. The motion and its forces are only those within the cell. By the forces that set off that motion, the phonons' mean energy is 21 meV, and so the Huang–Rhys factor is 27. That makes the band 0.26 eV wide at half its height in the cold, and 0.42 eV at 300 K. The two states' parabolas cross 0.06 eV up, which is the classical barrier to capture without light. Any error in HSE06's gap passes into these energies. This capture is at the level (0/−1), 0.89 eV above the valence-band top and 0.95 eV below the conduction-band bottom. That isn't among the levels above, since the state at a charge of 0 misses being stable by 0.18 eV where it comes nearest. In that state, with one unpaired electron and 74% of the atoms' spin on one Te and one S, it has 2 S at 2.40 Å, where Sb had 3 S at 2.49 to 2.52 Å.", "The levels on the other site are only for information, and are from r²SCAN+rVV10's energies in the first supercell, counted from HSE06's valence-band top. On Sb2 it costs as much in mid-gap, and has (+1/−1) at 1.23 eV.", "The remaining notes are on the crystal's structure and ground state.", "The crystal's relaxation began in space group Pmn2_1 with 20 atoms in the primitive cell, and ended within 0.03 Å of the higher symmetry of space group Pnma.", "Only estimates put some other structures of this formula higher, so one may still be lower. They rest partly on a stored DFT result in ABINIT's r²SCAN, shifted by a fit to the scale of our DFT code's r²SCAN+rVV10, and partly on a structure that a learned potential relaxed, and DFT didn't."]}, "run_times": {"this_property": ["Our DFT code, r²SCAN single point, 2 runs (20 atoms): 13 s (20 k-points) and 20 s (90 k-points) on 4 vCPUs (AMD EPYC).", "Our DFT code, r²SCAN single point with band energies (20 atoms, 20 k-points, bands at 59 k-points): 11 s on 16 vCPUs (AMD EPYC).", "Our DFT code, r²SCAN single point with band energies, 5 runs (20 atoms): from 13 s (20 k-points, bands at 4 k-points) to 18 s (48 k-points, bands at 4 k-points) on 4 vCPUs (AMD EPYC), summing to 80 s.", "Our DFT code, HSE06 single point with band energies (20 atoms, 32 k-points, bands at 2 k-points): 1.9 min on 32 vCPUs (AMD EPYC).", "Our DFT code, r²SCAN DFPT Γ-point phonons, permittivity and Born charges with their ground state (20 atoms, 32 k-points, 32-point k-mesh for the density and further k-points of its own for the field's response): 2.4 min on 16 vCPUs (AMD EPYC).", "Our DFT code, r²SCAN DFPT Γ-point phonons with their ground state (20 atoms, 126 k-points): 2.1 min on 16 vCPUs (AMD EPYC).", "pydefect, finite-size charge corrections, 33 runs: 2 to 5 s each on 4 vCPUs, summing to 85 s.", "Its runs, timed or not, include those on the perfect crystal, and the semilocal search for the defect's structures."]}}